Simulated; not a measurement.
{"formula": "Mg4AgIn2", "space_group": "Cmmm", "property": "Bader charges", "method": {"name": "r²SCAN, with Bader's analysis of the density", "program": "our DFT code", "known_error": "In our tests on over 100 crystals, our DFT code's and VASP's mean charges of an element differed by 0.01 e in the median, and by about 0.3 e at most, in perchlorates, where our DFT code's match a calculation with all the electrons."}, "notes": ["A Bader charge is not an oxidation state: in a salt it's usually smaller, and in an alloy it also counts how the atoms share the space.", "Our own script averages the atoms' charges, and gives any maximum of the density on a bond between two like atoms of a non-metal or metalloid to those atoms.", "Electrons between the atoms, as in an electride, count as an atom's unless the density has a maximum there."], "structure": {"cell": {"a": 7.844, "b": 8.622, "c": 4.671}, "sites": [["Mg", "4e", 0.25, 0.25, 0], ["Mg", "4j", 0, 0.1986, 0.5], ["Ag", "2a", 0, 0, 0], ["In", "4h", 0.3068, 0, 0.5]], "relaxed_in": "r²SCAN", "starting_structure": "a calculated one from the Alexandria database"}, "values": {"mean_charges_e": {"Mg": 1.41, "Ag": -2.62, "In": -1.52}, "mean_basin_volumes_Å3": {"Mg": 8.4, "Ag": 42.3, "In": 41.0}}, "ground_state": {"method": "r²SCAN", "program": "our DFT code", "energy_above_hull_meV_per_atom": 73, "magnetic_order": "none"}, "run_times": {"this_property": ["Our DFT code, r²SCAN single point with Bader charges (7 atoms, 600 k-points): 32 s on 4 vCPUs (AMD EPYC)."]}}